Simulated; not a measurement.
{"formula": "Na4Ce3YS8", "space_group": "R-3m", "property": "magnetic ordering temperature, exchange couplings and magnons", "method": {"name": "r²SCAN fit to collinear orders' energies, with a classical Monte Carlo", "program": "The DFT code and UppASD 6.0.2", "known_error": "Our tests had too few crystals with such spins to give its error."}, "notes": ["These values belong to the calculated collinear order, which may well not be the real one, and another order would have others.", "The couplings are from the energies of collinear orders, with the relaxed crystal held. 14 runs were made, in cells of up to 32 atoms. The k-meshes have 24 to 64 points.", "The Curie–Weiss temperature is much rougher than an ordering temperature, and can have the wrong sign where couplings compete.", "With the same couplings, quantum spins S would have mean-field and Curie–Weiss temperatures (S + 1)/S times as large as these classical ones.", "The remaining notes are on the crystal's structure and ground state.", "r²SCAN leaves the 4f electron of trivalent Ce at the Fermi level, which can make an insulator a metal. A partly filled 4f shell has several states in r²SCAN, and a calculation can end in one that is up to 0.1 eV per atom above the lowest.", "Beside the open 4f shell of trivalent Ce, Eu or Yb, the gap in r²SCAN usually opens at the 4f levels, and was 4 to 8 times too narrow in our tests on five oxides.", "r²SCAN can choose the wrong magnetic order, or give one to a crystal that really has none."], "caution": "Some of these results are doubtful; see the notes after them.", "values": {"curie_temperature_K": null}, "structure": {"cell": {"a": 8.243, "c": 19.865}, "sites": [["Na", "3a", 0, 0, 0], ["Na", "9e", 0.5, 0, 0], ["Ce", "9d", 0.5, 0, 0.5], ["Y", "3b", 0, 0, 0.5], ["S", "6c", 0, 0, 0.2456], ["S", "18h", 0.1623, 0.8377, 0.5773]], "relaxed_in": "r²SCAN", "starting_structure": "a calculated one from the Alexandria database"}, "ground_state": {"method": "r²SCAN", "program": "dft", "energy_above_hull_meV_per_atom": 5, "magnetic_order": "ferromagnetic", "kind_of_order_is_decided_in_this_method": false}, "notes_on_the_results": {"notes": ["Those differ slightly, which adds to the error of any difference between the runs, and can by itself fail a check.", "The fit is too poor for any of the figures below to be given as a value. Such a misfit comes from couplings of more than two spins, from orbitals that are filled differently in different orders, or from longer couplings than could be fitted.", "They are fitted to E = −Σ J e·e over pairs of unit vectors, so a positive J favours parallel spins. There are 7 couplings, out to 8.2 Å, which take in those of longer bonds. Of the couplings, 6 are too small to tell from none, and taken as none. The fit misses the energies by 5.3 meV per spin, where those energies span 24 meV per spin. The spins are Ce 1.0 μB, by the orders' net moments. Spin–orbit coupling is left out, and the functional describes the f moments of Ce badly, so what follows may be far from the truth.", "The chief couplings in meV, each with the first atom's number of such neighbours: Ce–Ce −6.45 (4 at 8.24 Å).", "All of one atom's couplings add up to: Ce −25.8 meV.", "Cooled in UppASD, the model ends in a spiral or canted state, 26 meV per spin below this order. In that state the Ce–Ce pairs at 8.24 Å that are parallel in this order have a mean cosine of −0.98.", "In a classical Monte Carlo (UppASD) the cooled state orders at 35 K, against 100 K in mean field. That state isn't the collinear order that was calculated. In one direction its order has next to no stiffness, since its layers or chains are hardly coupled or since couplings cancel, and a lone layer or chain of such spins never quite orders. So the Monte Carlo's figure is only an estimate: the temperature at which the order spreads across the finite sample that was simulated, or across one of its layers. Whether and where the real crystal orders would depend on its anisotropy and on quantum fluctuations, which are left out. The Curie–Weiss temperature is −100 K for these classical spins.", "The remaining notes are on the crystal's structure and ground state.", "The magnetic order is undecided, since the lowest states are too close to rank with confidence.", "The gap depends on the order: in r²SCAN and on the same k-points, another state, with opposed spins and no net moment, has a gap that is 0.06 eV wider."]}, "run_times": {"this_property": ["r²SCAN single point, 11 runs (spin-polarised): from 23 s (32 atoms, 24 k-points) to 78 s (32 atoms, 36 k-points) on 16 vCPUs, summing to 7.5 min.", "r²SCAN single point (16 atoms, 4×4×4 k-mesh, spin-polarised): 36 s on 4 vCPUs (Intel Xeon).", "r²SCAN single point, 2 runs (32 atoms, 24 k-points, spin-polarised): 11 to 12 min each on 16 vCPUs (Intel Xeon).", "UppASD, classical Heisenberg Monte Carlo temperature scan with the model's ground state (3 spins and 6 couplings per cell, supercells of some thousands of spins): 3.5 min on 16 vCPUs (Intel Xeon).", "Together these used 9.1 vCPU-hours."]}}